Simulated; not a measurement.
{"formula": "TeCl4", "space_group": "C2/c", "property": "a calculation that gave no result", "of": "relaxed structure and ground state", "method": {"name": "r²SCAN", "program": "ABINIT 10.8.3", "in_general": "The crystal is relaxed with density functional theory in ABINIT, a plane-wave PAW code, using r²SCAN, a meta-GGA functional, with spin. DFT starts from a learned potential's guess (PET-MAD or PET-OMat) where that lies near the starting structure, and from the starting structure too where the guess goes far. A few collinear magnetic orders are tried wherever a moment survives, and the relaxation keeps the starting symmetry unless such an order lowers it. All this is at 0 K, for perfectly ordered crystals, without zero-point energy, spin–orbit coupling, a Hubbard U or long-range dispersion forces. ABINIT's PAW files are the JTH set, which was made with PBE."}, "notes": ["Its times may leave out other runs that it had begun."], "structure": {"relaxed_in": null, "starting_structure": "a measured one from the Crystallography Open Database", "before_relaxation": {"space_group": "C2/c", "cell": {"a": 17.076, "b": 10.404, "c": 15.252, "beta": 116.82}, "sites": [["Te", "8f", 0.0026, 0.233, 0.3911], ["Te", "8f", 0.1421, 0.4726, 0.819], ["Cl", "8f", 0.0004, 0.4872, 0.8784], ["Cl", "8f", 0.0009, 0.0115, 0.3774], ["Cl", "8f", 0.1064, 0.2408, 0.0585], ["Cl", "8f", 0.1166, 0.2384, 0.5472], ["Cl", "8f", 0.1334, 0.2482, 0.3156], ["Cl", "8f", 0.1339, 0.2503, 0.8107], ["Cl", "8f", 0.2426, 0.4855, 0.7566], ["Cl", "8f", 0.2451, 0.4745, 0.9826]]}}, "notes_on_the_results": {"notes": ["Our own script stopped ABINIT's run of band energies, because its log had been silent for 30 minutes. But ABINIT logs only the first k-point of such a run, so it was probably still working. That is listed as an error, though the stop was ours."]}, "run_times": {"this_calculation": ["The learned potential PET-MAD, first guess at the structure, which DFT may not use (40 atoms): 17 s on 4 vCPUs (AMD EPYC).", "ABINIT, r²SCAN single point (40 atoms, 9 k-points, spin-polarised, light settings): 50 min on 16 vCPUs (AMD EPYC).", "The learned potential PET-OMat, finite-difference Hessian to precondition DFT's relaxation, 2 runs (40 atoms): 12 to 17 s each on 4 vCPUs.", "ABINIT, r²SCAN relaxation, 2 runs (40 atoms): 2.3 h (18 k-points, 3 steps) and 3.3 h (9 k-points, 7 steps) on 16 vCPUs (AMD EPYC).", "ABINIT, r²SCAN single point with band energies, unfinished, 2 runs (40 atoms): 55 min (15 k-points) and 63 min (18 k-points) on 16 vCPUs (AMD EPYC).", "Together these used 133 vCPU-hours."]}}